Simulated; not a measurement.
{"formula": "La4Rh2Pd5", "space_group": "P2/m", "property": "plasma frequency and Fermi velocity", "method": {"name": "r²SCAN", "program": "The DFT code and BoltzTraP2 26.3.1", "known_error": "In our tests on 28 metals, its plasma frequencies missed the measured ones by 13% in the median and were mostly too high, most of all in the magnets Fe and FeSn, at 1.7 and 2.6 times the measured."}, "notes": ["BoltzTraP2 interpolated the bands from 4786 irreducible k-points. The sums over the Fermi surface are at 300 K, without spin–orbit coupling. The plasma frequency is Drude's, unscreened. All electrons are taken to have one mean free path λ, which isn't calculated. Correlations that make electrons heavier are left out."], "values": {"plasma_frequency_eV": 2.77, "rms_fermi_velocity_1e5_m_per_s": 4.39, "resistivity_times_mean_free_path_1e-16_ohm_m2": 29.3, "lowest_plasma_frequency_eV": 2.53, "highest_plasma_frequency_eV": 3.08, "resistivity_times_mean_free_path_along_best_axis_1e-16_ohm_m2": 24.0, "resistivity_times_mean_free_path_along_worst_axis_1e-16_ohm_m2": 36.4}, "structure": {"cell": {"a": 7.19, "b": 4.016, "c": 8.383, "beta": 95.42}, "sites": [["La", "2m", 0.2603, 0, 0.6003], ["La", "2m", 0.2668, 0, 0.1301], ["Rh", "2n", 0.4051, 0.5, 0.3533], ["Pd", "1b", 0, 0.5, 0], ["Pd", "2n", 0.017, 0.5, 0.3281], ["Pd", "2n", 0.3412, 0.5, 0.8736]], "relaxed_in": "r²SCAN", "starting_structure": "a calculated one from the Alexandria database"}, "ground_state": {"method": "r²SCAN", "program": "dft", "energy_above_hull_meV_per_atom": 42, "magnetic_order": "none"}, "notes_on_the_results": {"notes": ["The plasma frequency is 3.08 eV along c, 2.68 normal to the bc plane and 2.53 along b, with a root mean square of 2.77. On their own k-mesh, these sums have 0.34 states per eV and atom at the Fermi level.", "The resistivity times λ is 24.0 × 10⁻¹⁶ Ω m² along c, 29.9 normal to the bc plane and 36.4 along b, with a harmonic mean of 29.3."]}, "run_times": {"this_property": ["r²SCAN single point with band energies, 14 runs (11 atoms, 192 k-points): from 14 s (bands at 95 k-points) to 47 s (bands at 957 k-points) on 16 vCPUs (AMD EPYC), summing to 7.3 min.", "BoltzTraP2, band interpolation and Boltzmann transport, 4 runs (11 atoms, 5 bands): from 3 s (95 irreducible k-points) to 17 s (1,752 irreducible k-points) on 4 vCPUs (AMD EPYC), summing to 28 s.", "BoltzTraP2, band interpolation and Boltzmann transport (11 atoms, 5 bands, 4,786 irreducible k-points): 59 s on 32 vCPUs (AMD EPYC).", "Together these used 2.5 vCPU-hours."]}}